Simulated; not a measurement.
{"formula": "Y2InGa", "space_group": "P4/mmm", "property": "relaxed structure and formation energy", "method": {"name": "r²SCAN", "program": "dft", "known_error": "On alloys and other crystals with few anions or none in our tests, it missed measured formation enthalpies by 0.05 eV per atom and volumes by 1.5% on average. Its competing phases and elements may have used any of our builds. Put on one zero, their energies agreed within 0.13 meV per atom in nine of ten, but about one magnetic run in fifty ended in another state."}, "notes": ["The hull is built from a list of measured and predicted phases of these elements, in the same method. Most of those were relaxed by a learned potential and then loosely by DFT, which in a few left the potential's cell as it was.", "In our tests the cohesive energies of 22 transition metals missed by 0.4 eV per atom on average, and a compound carries its elements' errors in proportion.", "The states at the Fermi level are averaged over about 0.1 eV.", "The formation energy is relative to hcp Y (ferromagnetic in r²SCAN, unlike the real metal; the moments lower that metal by about 40 meV per Y atom), tetragonal In and α-Ga.", "Our list of phases has no other structure of this formula, so none was compared."], "structure": {"cell": {"a": 3.461, "c": 8.186}, "sites": [["Y", "2g", 0, 0, 0.2672], ["In", "1c", 0.5, 0.5, 0], ["Ga", "1d", 0.5, 0.5, 0.5]], "relaxed_in": "r²SCAN", "before_relaxation": {"source": "a calculated one from the Alexandria database", "space_group": "P4/mmm", "cell": {"a": 3.599, "c": 7.678}, "sites": [["Y", "2g", 0, 0, 0.2648], ["In", "1c", 0.5, 0.5, 0], ["Ga", "1d", 0.5, 0.5, 0.5]]}}, "values": {"formation_energy_eV_per_atom": -0.618, "energy_above_hull_meV_per_atom": 75, "cohesive_energy_eV_per_atom": 3.99, "band_gap_eV": 0.0, "states_at_fermi_level_per_eV_per_atom": 0.49, "unenhanced_sommerfeld_coefficient_mJ_per_K2_per_mol_of_atoms": 1.16, "density_g_per_cm3": 6.14, "volume_Å3_per_atom": 24.52, "magnetic_order": "none", "dimensions_of_bonding": 3, "is_polar": false, "nearest_neighbours_Å": {"Y–Ga": 3.1, "Y–In": 3.28}, "neighbours": {"Y": "4 Ga at 3.10 Å, 4 In at 3.28 Å and 4 Y at 3.46 Å", "In": "8 Y at 3.28 Å and 4 In at 3.46 Å [cuboctahedron]", "Ga": "8 Y at 3.10 Å"}, "shortest_distances_of_other_pairs_Å": {"Ga–Ga": 3.46}, "lowest_mixture_of_other_formulas": [{"formula": "YGa", "space_group": "Cmcm", "share_of_atoms": 0.5, "formation_energy_eV_per_atom": -0.764, "structure_is_from": "the Materials Project"}, {"formula": "YIn", "space_group": "Cmcm", "share_of_atoms": 0.5, "formation_energy_eV_per_atom": -0.621, "structure_is_by_analogy": true}], "energy_above_that_mixture_meV_per_atom": 75}, "notes_on_the_results": {"notes": ["DFT reaches this structure both by itself and after a learned potential has taken the relaxation's first steps. No distortion of lower symmetry was looked for, except any that an order of spins or orbitals brings, so the crystal may be unstable against one.", "The YIn in the mixture lies 17 meV per atom below a measured form, which is in space group Pm-3m (COD 1539397).", "No lower state came from starting with parallel or opposed spins."]}, "run_times": {"relaxation_and_ground_state": ["The learned potential PET-MAD, first guess at the structure, which DFT may not use (4 atoms): 14 s on 4 vCPUs (AMD EPYC).", "r²SCAN single point, 13 runs: from 4 s (4 atoms, 300 k-points, light settings) to 11 s (8 atoms, 196 k-points, spin-polarised, light settings) on 4 vCPUs (AMD EPYC), summing to 94 s.", "r²SCAN relaxation, 3 runs (4 atoms): from 5 s (144 k-points, 3 steps) to 20 s (384 k-points, 10 steps) on 4 vCPUs (AMD EPYC), summing to 37 s.", "r²SCAN relaxation (4 atoms, 2,250 k-points, 7 steps): 17 s on 16 vCPUs (AMD EPYC).", "r²SCAN single point with band energies (4 atoms, 432 k-points, bands at 207 k-points): 8 s on 4 vCPUs (AMD EPYC).", "Together these used 15 vCPU-minutes."]}}